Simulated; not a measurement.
{"formula": "Sr12Ti8O27", "space_group": "P-1", "property": "band gap", "method": {"name": "HSE06, without phonons or spin–orbit coupling", "program": "dft", "known_error": "In our tests on seven magnetic oxides of Ti or V, HSE06's gap was 0.9 to 2.2 eV wider than the measured one."}, "notes": ["HSE06 can hold up moments and open a false gap in a compound that is really a metal, as many with one d electron or a mixed valence are.", "The remaining notes are on the crystal's structure and ground state.", "r²SCAN+U can choose the wrong magnetic order, or give one to a crystal that really has none.", "A U can give moments to a compound with one d electron that really has none, as it does the metal SrVO₃, and VO₂, whose ions really pair."], "caution": "The crystal's structure or ground state is in some doubt; see the notes after the results.", "structure": {"cell": {"a": 7.874, "b": 8.79, "c": 10.513, "alpha": 94.76, "beta": 100.78, "gamma": 116.6}, "sites": [["Sr", "2i", 0.022, 0.3489, 0.3673], ["Sr", "2i", 0.1119, 0.7424, 0.9993], ["Sr", "2i", 0.2335, 0.163, 0.6321], ["Sr", "2i", 0.2522, 0.8357, 0.3612], ["Sr", "2i", 0.369, 0.2565, 0.9998], ["Sr", "2i", 0.4926, 0.6558, 0.6335], ["Ti", "2i", 0.0712, 0.0484, 0.1927], ["Ti", "2i", 0.1792, 0.4531, 0.8062], ["Ti", "2i", 0.3237, 0.5491, 0.1941], ["Ti", "2i", 0.4175, 0.9453, 0.7826], ["O", "1a", 0, 0, 0], ["O", "2i", 0.0567, 0.209, 0.8056], ["O", "2i", 0.072, 0.5481, 0.1933], ["O", "2i", 0.113, 0.4153, 0.6124], ["O", "2i", 0.1426, 0.0978, 0.3877], ["O", "2i", 0.1951, 0.955, 0.8203], ["O", "2i", 0.201, 0.3058, 0.1942], ["O", "2i", 0.2483, 0.4981, 0.0001], ["O", "2i", 0.3121, 0.7127, 0.8199], ["O", "2i", 0.3299, 0.0454, 0.1834], ["O", "2i", 0.348, 0.8999, 0.6042], ["O", "2i", 0.4017, 0.6068, 0.388], ["O", "2i", 0.4286, 0.4525, 0.8083], ["O", "2i", 0.4462, 0.8028, 0.1815]], "relaxed_in": "r²SCAN+U (U = 1.4 eV on Ti)", "starting_structure": "a guess, made by putting other elements into another crystal's structure, and relaxing or resizing it with learned potentials"}, "values": {"band_gap_eV": 0.73, "gap_type": null, "least_direct_gap_eV": null, "sizes_of_the_largest_moments_within_atomic_spheres_μB": {"Ti": 0.53}}, "ground_state": {"method": "r²SCAN+U", "program": "dft", "energy_above_hull_meV_per_atom": 7, "band_gap_eV": 0.32, "magnetic_order": "antiferromagnetic"}, "notes_on_the_results": {"notes": ["Whether the gap is direct is left open, since the calculated cell, of 94 atoms, is nearly 8 copies of a smaller one, whose bands it folds together.", "The remaining notes are on the crystal's structure and ground state.", "The lowest calculated mixture of competing phases rests on the fitted energy of Ti, with which that metal's compounds are usually off by 0.1 eV for each of its atoms, and seldom by over 0.3. Alloys and other metal-rich compounds of Ti are left out in r²SCAN+U, and one of them might lower the mixture."]}, "run_times": {"this_property": ["HSE06 single point with band energies, 2 runs (94 atoms, 4 k-points, bands at 2 k-points, spin-polarised): 1.9 to 4.5 min each on 32 vCPUs.", "PBEsol+U single point, 2 runs (94 atoms, 4 k-points, spin-polarised): 19 to 21 s each on 16 vCPUs (AMD EPYC).", "PBEsol+U search for the lowest filling of the orbitals (94 atoms, 4 k-points, spin-polarised, light settings): 7.8 min on 16 vCPUs (AMD EPYC).", "Together these used 5.6 vCPU-hours."]}}